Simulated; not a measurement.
{"formula": "V3Pd", "space_group": "Pm-3n", "property": "pair of antisites", "of": {"defect": "Pd and V on each other's sites", "charge": 0}, "method": {"name": "r²SCAN supercell, relaxed in a fixed cell", "program": "dft", "known_error": "It wasn't checked against measurement; in seven tests a larger cell changed it by up to 0.34 eV, and may change it by more where the two atoms aren't neighbours or leave their sites."}, "notes": ["Those differ slightly, which adds to the error of any difference between the runs, and can by itself fail a check.", "Two nearby atoms of unlike elements, from among Pd and V, were exchanged in an antiferromagnetic supercell of 64 atoms that repeats every 9.6 Å, and all atoms were relaxed in the fixed cell.", "The remaining notes are on the crystal's structure and ground state.", "r²SCAN can give a metal moments that are too large, or that the real one lacks, and can choose the wrong order."], "caution": "The crystal's structure or ground state is in some doubt; see the notes after the results.", "values": {"energy_to_exchange_two_nearby_atoms_eV": 0.17}, "structure": {"cell": {"a": 4.799}, "sites": [["V", "6c", 0.25, 0, 0.5], ["Pd", "2a", 0, 0, 0]], "relaxed_in": "r²SCAN", "starting_structure": "a measured one from the Crystallography Open Database"}, "ground_state": {"method": "r²SCAN", "program": "dft", "energy_above_hull_meV_per_atom": 4, "magnetic_order": "antiferromagnetic"}, "notes_on_the_results": {"notes": ["The cheapest pair is Pd–V (2.68 Å), whose exchange takes 0.17 eV.", "The mean distance to the atoms that were nearest to each site goes from 2.68 to 2.64 Å with V on Pd's site (11 V and 1 Pd) and from 2.40 to 2.51 Å with Pd on V's site (2 V).", "The exchanged atoms' moments: V −0.1 μB, against −0.9 on its own site. Each is counted in a sphere whose size follows the atom's shortest bond, so part of a change can come from that. It has a net moment of 0.73 μB.", "A learned potential (PET-OMat) gave DFT its first guesses, and found no other low minimum by pushing the atoms around this pair, leaving aside any in which it goes back. Also relaxed: another Pd–V (2.68 Å), at the same energy; Pd–V (2.69 Å), 0.02 eV higher.", "The remaining notes are on the crystal's structure and ground state.", "Learned potentials relaxed some other structures of this formula and put them higher, and DFT didn't calculate them, so one may still be lower."]}, "run_times": {"this_property": ["The learned potential PET-OMat, relaxations of a supercell with an antisite pair (64 atoms, 3 defect positions): 19 s on 16 vCPUs (Intel Xeon).", "r²SCAN relaxation in a fixed cell, 3 runs (64 atoms, 16 k-points, spin-polarised, 5 steps): 6.2 to 8.4 min each on 16 vCPUs (AMD EPYC), summing to 22 min.", "r²SCAN single point, 13 runs (spin-polarised): from 93 s (8 atoms, 1,440 k-points) to 4.0 min (64 atoms, 16 k-points) on 16 vCPUs, summing to 35 min.", "r²SCAN single point (8 atoms, 128 k-points, spin-polarised): 14 s on 4 vCPUs (AMD EPYC).", "r²SCAN single point, 3 runs (64 atoms, 180 k-points, spin-polarised): 7.8 to 16 min each on 32 vCPUs (AMD EPYC), summing to 36 min.", "r²SCAN relaxation in a fixed cell (64 atoms, 16 k-points, spin-polarised, 5 steps): 23 min on 16 vCPUs (AMD EPYC).", "Together these used 41 vCPU-hours.", "Its runs, timed or not, include those on the perfect crystal."]}}